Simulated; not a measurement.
{"reaction": "[Ru(H₂O)₆]³⁺ + C₃H₅O₃⁻ ⇌ [Ru(C₃H₅O₃)(H₂O)₄]²⁺ + 2 H₂O", "what": "Binding of C₃H₅O₃⁻, to give Ru(III) with 1 × L-lactate, at a net charge of +2", "ligand": {"name": "L-lactate", "as_a_neutral_molecule": "C₃H₆O₃", "SMILES_without_its_movable_protons,_and_with_its_donors_numbered": "[O-:1][C@@H](C)C([O-:2])=[O:3]"}, "about": "An equilibrium in water at 25 °C and infinite dilution, of the sort that decides what wet etches, cleans and polishes dissolve and keep in solution. A complex here has one central atom, and is given in its lowest form found, with whatever number of bound waters that has. Ions and ligands are crossed to fill series, so many of these species would really precipitate, polymerise or react further, or form too slowly to be seen, and none of that is considered.", "series": ["Binding of C₃H₅O₃⁻, to give M(III) with 1 × L-lactate, at a net charge of +2", "Binding of L, with a charge of −1, to give Ru(III) with 1 × L, at a net charge of +2", "Binding of C₃H₅O₃⁻, to give Ru(III) with n × L-lactate, at a net charge of +3 − n"], "method": {"solvent": "There are two models of the water, both inside a continuum. The fuller one gives each solute 12 explicit outer waters, beyond any that are bound to its centre. The other has no outer waters. The continuum has no hydrogen bonds, and hydrates small or highly charged ions too weakly, so without outer waters a reaction that neutralises charge is often too favourable by many powers of ten.", "structures": "The learned potential OrbMol-v2, with a cheap continuum and corrections from DFT, searched the number of bound waters, the donors, the protons' places, the shape and the conformation. The lowest forms were then relaxed in B3LYP-D4 by PySCF, in C-PCM water with SMD's radii, with def2-SVP on H to F, def2-TZVP on heavier atoms (less the main groups' f functions), and diffuse functions on N, chalcogens and halogens. They were ranked by their free energy in ωB97M-V, the main method, less 8 kJ/mol for each bound water, which is our estimate of its gain from outer waters. The lowest was given outer waters, as were any close second and any likely form with one or two more bound waters, which may last only among outer ones. The lowest of those was then taken, by that method and the potential's vibrations, or by DFT's own where those were in doubt. It's used in every method. The model with no outer waters uses the form from which that cluster was begun, which needn't be its own lowest. Except under its clusters, a species is described below as it is with no outer waters.", "outer_waters": "The learned potential searched about 250 arrangements of the outer waters on that form, and B3LYP-D4 relaxed the whole of the likeliest cluster in which the solute keeps its protons and ligands. Its vibrations are from one-sided differences of DFT's forces, less the potential's estimate of their anharmonic error. A solute X has the chemical potential of X(H₂O)₁₂, less that of (H₂O)₁₂ at a twelfth of the liquid's concentration. One minimum so stands for the liquid's many arrangements. Bound waters may come off as it relaxes, which leaves more than 12 outer ones, and those further ones are subtracted at water's own chemical potential. The solute's conformation isn't searched again among the waters, so it may keep an inner hydrogen bond that they would really open. A free ligand, or an ion with only water's ligands, usually has the mean of two or three independent searches. Any CCSD(T) value with outer waters is ωB97M-V's, plus what CCSD(T) changes in the reaction without them, in which each proton is for this counted as H₃O⁺ less H₂O. There is none if a species has another form among the waters.", "free_energies": "All methods share the terms for nuclear motion: a rigid rotor with B3LYP-D4's unscaled harmonic vibrations, from differences of its forces, with Grimme's free-rotor entropy for modes under about 100 cm⁻¹. Small imaginary wavenumbers, which waters' nearly free turns often give, count as real. The terms include the spin's multiplicity and the symmetry number, which for a complex and its clusters is that of its donors on the nearest ideal polyhedron, halved if it's chiral and its ligand isn't. A linear complex has the whole molecule's, if that is larger. Other forms, conformers and orbital degeneracy aren't counted. Solutes are at 1 mol/L, and water is the pure liquid.", "energies": "Final energies are single points by PySCF, in the def2-TZVPD basis with density fitting, in SMD's continuum of water at 25 °C, with SMD18's radii for Br and I and at least 2 Å for each metal. Elements past Kr have def2's scalar-relativistic core potentials, and there is no other relativity, no spin–orbit coupling and no counterpoise correction. The second continuum is C-PCM, with 1.2 times the van der Waals radii (1.32 Å for H, and at least 2.4 Å for metals) and no surface tensions. The values in a vacuum are on the same structures. There most ions with two or more negative charges don't bind their last electrons, which only the basis holds in. Open shells are unrestricted. Several fillings of the centre's open shell were tried where its levels lie close.", "water": "With outer waters, a water molecule's chemical potential is the step from (H₂O)₁₂ to (H₂O)₁₃, by the means of about 16 searches of each. Without them, it's that of one molecule in the continuum, at 55.34 mol/L.", "properties": "Charges, spins and Wiberg's bond orders are of ωB97M-V's orbitals in SMD, in intrinsic atomic orbitals that are built on the free atoms' Hartree–Fock orbitals. The frontier levels are that calculation's too, where the lowest empty one is often a diffuse state, and the dipole is about the centre of mass.", "tests": "Of 464 species that were searched again with twice the starts, 13 came out over 14 kJ/mol lower with outer waters, which is 2.5 powers of ten in a constant, and 13 as much higher. The largest fall was 25 kJ/mol. Of 925 searches of outer waters on ions that had several, 1 ended over 25 kJ/mol above their middle one, or the lower of two. Such a stray is left out, but wouldn't be noticed in a complex with a ligand, which nearly always has only one. In 189 reactions with no outer waters, ωB97M-V/def2-QZVPPD was 2.9 kJ/mol from the main method on average (4.2% of their free energies' mean size). In 189 reactions with no outer waters, ωB97M-V by Psi4 was 0.9 kJ/mol from the main method on average (1.3% of their free energies' mean size).", "runs": "The runs below include those on rival forms, whose warnings needn't apply to the forms that are used."}, "doubts": ["Some of these results are doubtful; see the notes after them."], "results": [{"model": "with 12 outer waters", "equation": "[Ru(H₂O)₆]³⁺ + C₃H₅O₃⁻ ⇌ [Ru(C₃H₅O₃)(H₂O)₄]²⁺ + 2 H₂O", "known_error": "Against 553 binding constants that were measured, or follow from measured constants, ωB97M-V's values with 12 outer waters were 2.5 powers of ten off on average (50% of their mean size), with a mean error of +1.8. The other methods' average misses were: PBE0-D3(BJ) 3.3, r²SCAN-D4 2.9, CCSD(T) 2.5 (on 131). Between like-charged cases that differ only in the ion or the ligand, the 2741 changes were off by 67% of their measured mean size, and 92% of the 1754 of a power of ten or more had the right sign. Within one oxidation state, the 2708 changes were off by 67% of their measured mean size, and 92% of the 1736 of a power of ten or more had the right sign. The check of ωB97M-V, whose marks were 2 powers of ten, 50% and 85%, was missed. For the 172 with a ligand that we class, like this one, as binding by two donors, the mean error was +2.3, with a standard deviation of 1.8. For the 51 with this case's charges, the mean error was +0.3, with a standard deviation of 2.1. For the 6 with this ligand, the mean error was +2.2, with a standard deviation of 1.1. Too few have this ion to give an error for those.", "scatter": "Independent searches of one solute's outer waters scatter by about 6 kJ/mol, which here is a standard deviation of about 1.3 in the value.", "log₁₀ K of binding": {"ωB97M-V": 6.3, "PBE0-D3(BJ)": 7.4, "r²SCAN-D4": 6.9}, "agreement": "The 3 methods agree in sign, and span 1.1, or 17% of ωB97M-V's value. They share the structures and the model of the water, whose errors aren't in that spread."}, {"model": "with no outer waters", "equation": "[Ru(H₂O)₆]³⁺ + C₃H₅O₃⁻ ⇌ [Ru(C₃H₅O₃)(H₂O)₄]²⁺ + 2 H₂O", "known_error": "Against 553 binding constants that were measured, or follow from measured constants, ωB97M-V's values with no outer waters were 9.3 powers of ten off on average (185% of their mean size), with a mean error of +9.3. The other methods' average misses were: PBE0-D3(BJ) 10.0, r²SCAN-D4 10.1, LC-ωPBE-D3(BJ) 10.4, CCSD(T) 9.1 (on 188). Between like-charged cases that differ only in the ion or the ligand, the 2741 changes were off by 121% of their measured mean size, and 93% of the 1754 of a power of ten or more had the right sign. Within one oxidation state, the 2708 changes were off by 120% of their measured mean size, and 93% of the 1736 of a power of ten or more had the right sign. The check of ωB97M-V, whose marks were 2 powers of ten, 50% and 85%, was missed. For the 172 with a ligand that we class, like this one, as binding by two donors, the mean error was +9.8, with a standard deviation of 4.6. For the 51 with this case's charges, the mean error was +10.5, with a standard deviation of 5.4. For the 6 with this ligand, the mean error was +6.3, with a standard deviation of 2.4. Too few have this ion to give an error for those.", "log₁₀ K of binding": {"ωB97M-V": 14.4, "PBE0-D3(BJ)": 14.9, "r²SCAN-D4": 15.2, "LC-ωPBE-D3(BJ)": 14.8}, "agreement": "The 4 methods agree in sign, and span 0.8, or 6% of ωB97M-V's value. They share the structures and the model of the water, whose errors aren't in that spread.", "in_another_continuum": {"ωB97M-V in C-PCM": 22.1}}], "free_energy's_parts_kJ_per_mol": {"ωB97M-V energy in a vacuum": -1237.9, "ωB97M-V SMD solvation": 1178.3, "B3LYP-D4 nuclear motion, with spin and symmetry": -22.6, "total with no outer waters": -82.3, "ωB97M-V change to the model with outer waters": 46.4, "total with 12 outer waters": -35.9}, "species": [{"species": "[Ru(H₂O)₆]³⁺", "spin": "doublet", "spins_tried": ["doublet"], "ωB97M-V_⟨S²⟩": 0.752, "coordination_number": 6, "shape": "octahedral", "bonds_to_the_centre": [{"donor": "H₂O", "B3LYP-D4_lengths_Å": [2.025, 2.026, 2.033, 2.034, 2.084, 2.084], "ωB97M-V_bond_orders": [0.41, 0.41, 0.41, 0.41, 0.35, 0.35]}], "ωB97M-V_charges_e": {"Ru": 1.47, "H₂O, on average": 0.26}, "ωB97M-V_spin_on_the_centre": 0.92, "most_positive_proton": {"on": "O", "ωB97M-V_charge_e": 0.459, "B3LYP-D4_bond_length_Å": 0.975}, "ωB97M-V_levels_eV": {"highest filled": -10.667, "lowest empty": -1.834}, "ωB97M-V_dipole_D": 0.03, "ωB97M-V_SMD_solvation_energy_kJ_per_mol": -1990.6, "B3LYP-D4_zero_point_energy_kJ_per_mol": 409.2, "symmetry_number": 24, "searched": {"relaxations by the learned potential": 396, "constitutions ranked by DFT": 6, "forms that DFT began to relax": 10}, "its_clusters_with_outer_waters": [{"hydrogen_bonds_given_to_the_outer_waters": 12, "hydrogen_bonds_taken_from_them": 2, "ωB97M-V_charge_on_them_e": 0.99, "B3LYP-D4_bonds_to_the_centre_Å": {"H₂O": [2.018, 2.02, 2.039, 2.05, 2.105, 2.11]}, "ωB97M-V_chemical_potential_less_that_with_no_outer_waters_kJ_per_mol": -108.7}, {"hydrogen_bonds_given_to_the_outer_waters": 12, "hydrogen_bonds_taken_from_them": 2, "ωB97M-V_charge_on_them_e": 0.98, "B3LYP-D4_bonds_to_the_centre_Å": {"H₂O": [2.026, 2.027, 2.041, 2.057, 2.096, 2.103]}, "ωB97M-V_chemical_potential_less_that_with_no_outer_waters_kJ_per_mol": -104.3}, {"hydrogen_bonds_given_to_the_outer_waters": 12, "hydrogen_bonds_taken_from_them": 2, "ωB97M-V_charge_on_them_e": 1.02, "B3LYP-D4_bonds_to_the_centre_Å": {"H₂O": [2.021, 2.027, 2.031, 2.058, 2.094, 2.121]}, "ωB97M-V_chemical_potential_less_that_with_no_outer_waters_kJ_per_mol": -104.6}]}, {"species": "C₃H₅O₃⁻", "spin": "singlet", "the_ligands'_movable_protons_are_on": {"alcohol O": 1}, "most_positive_proton": {"on": "O", "ωB97M-V_charge_e": 0.384, "B3LYP-D4_bond_length_Å": 0.98}, "ωB97M-V_most_negative_donor's_charge_e": -0.77, "ωB97M-V_levels_eV": {"highest filled": -9.584, "lowest empty": 1.134}, "ωB97M-V_dipole_D": 5.83, "ωB97M-V_SMD_solvation_energy_kJ_per_mol": -272.2, "B3LYP-D4_zero_point_energy_kJ_per_mol": 213.9, "symmetry_number": 1, "searched": {"relaxations by the learned potential": 132, "constitutions ranked by DFT": 2, "forms that DFT began to relax": 1}, "its_clusters_with_outer_waters": [{"hydrogen_bonds_given_to_the_outer_waters": 1, "hydrogen_bonds_taken_from_them": 5, "ωB97M-V_charge_on_them_e": -0.31, "ωB97M-V_chemical_potential_less_that_with_no_outer_waters_kJ_per_mol": -4.3}, {"hydrogen_bonds_given_to_the_outer_waters": 1, "hydrogen_bonds_taken_from_them": 6, "ωB97M-V_charge_on_them_e": -0.35, "ωB97M-V_chemical_potential_less_that_with_no_outer_waters_kJ_per_mol": -0.4}, {"hydrogen_bonds_given_to_the_outer_waters": 0, "hydrogen_bonds_taken_from_them": 6, "ωB97M-V_charge_on_them_e": -0.38, "ωB97M-V_chemical_potential_less_that_with_no_outer_waters_kJ_per_mol": -7.4}]}, {"species": "[Ru(C₃H₅O₃)(H₂O)₄]²⁺", "spin": "doublet", "spins_tried": ["doublet"], "ωB97M-V_⟨S²⟩": 0.752, "coordination_number": 6, "shape": "octahedral", "opposite_each_other": ["H₂O and H₂O", "H₂O and alcohol OH of C₃H₅O₃", "H₂O and carboxyl O of C₃H₅O₃"], "bonds_to_the_centre": [{"donor": "carboxyl O of C₃H₅O₃", "B3LYP-D4_lengths_Å": [1.965], "ωB97M-V_bond_orders": [0.56]}, {"donor": "alcohol OH of C₃H₅O₃", "B3LYP-D4_lengths_Å": [2.065], "ωB97M-V_bond_orders": [0.35]}, {"donor": "H₂O", "B3LYP-D4_lengths_Å": [2.037, 2.04, 2.079, 2.097], "ωB97M-V_bond_orders": [0.39, 0.39, 0.33, 0.33]}], "ωB97M-V_charges_e": {"Ru": 1.41, "C₃H₅O₃": -0.36, "H₂O, on average": 0.24}, "ωB97M-V_spin_on_the_centre": 0.91, "the_ligands'_movable_protons_are_on": {"alcohol O, bound to the centre": 1}, "most_positive_proton": {"on": "O", "ωB97M-V_charge_e": 0.456, "B3LYP-D4_bond_length_Å": 0.974}, "ωB97M-V_levels_eV": {"highest filled": -10.199, "lowest empty": -1.491}, "ωB97M-V_dipole_D": 20.23, "ωB97M-V_SMD_solvation_energy_kJ_per_mol": -1022.9, "B3LYP-D4_zero_point_energy_kJ_per_mol": 494.3, "symmetry_number": 1, "searched": {"relaxations by the learned potential": 352, "constitutions ranked by DFT": 38, "forms that DFT began to relax": 18}, "other_forms": [{"form": "[Ru(C₃H₅O₃)(H₂O)₅]²⁺", "spin": "doublet", "shape": "octahedral", "donors": {"alcohol O of C₃H₅O₃": 1, "H₂O": 5}, "the_ligands'_movable_protons_are_on": {"carboxyl O": 1}, "free_energy_above_it_with_no_outer_waters_kJ_per_mol": {"ωB97M-V": 9.1, "PBE0-D3(BJ)": 8.6, "r²SCAN-D4": 1.9, "LC-ωPBE-D3(BJ)": 15.9}}], "B3LYP-D4_harmonic_wavenumbers_cm⁻¹": "44i 59 81 127 142 162 166 181 187 191 196 203 230 234 270 281 298 378 398 406 432 433 449 473 487 514 527 544 597 619 699 759 776 778 801 836 861 924 1030 1092 1103 1243 1288 1326 1372 1387 1439 1450 1592 1594 1601 1603 1712 3045 3102 3138 3151 3693 3698 3708 3710 3713 3774 3776 3777 3787", "B3LYP-D4_atoms_Å": "Ru 0.000 0.000 0.000; O 1.083 -1.436 -1.016; C 0.741 -2.800 -0.623; C 1.871 -3.448 0.160; C -0.560 -2.764 0.183; O -0.998 -1.590 0.580; O -1.144 -3.802 0.456; H 0.540 -3.354 -1.552; H 1.608 -4.491 0.384; H 2.054 -2.912 1.104; H 2.789 -3.444 -0.447; O -1.206 0.152 -1.638; O -1.194 1.338 1.087; O 1.059 1.665 -0.652; O 1.219 -0.159 1.625; H 1.049 2.459 -0.088; H -1.958 0.909 1.512; H 2.089 -0.576 1.492; H -1.598 1.023 -1.833; H -0.857 -0.210 -2.473; H 2.050 -1.311 -1.032; H 1.349 0.640 2.166; H -1.562 2.072 0.563; H 1.979 1.527 -0.937", "forms_compared_with_outer_waters": {"about": "Each is from its own search, and as DFT left it. Their free energies are by ωB97M-V and the learned potential's vibrations, and are unsure by about 10 kJ/mol. ", "forms": [{"form": "[Ru(C₃H₅O₃)(H₂O)₄]²⁺", "spin": "doublet", "shape": "octahedral", "donors": {"alcohol OH of C₃H₅O₃": 1, "carboxyl O of C₃H₅O₃": 1, "H₂O": 4}, "the_ligands'_movable_protons_are_on": {"alcohol O, bound to the centre": 1}, "free_energy_kJ_per_mol": 0}, {"form": "[Ru(C₃H₅O₃)(H₂O)₅]²⁺", "spin": "doublet", "shape": "octahedral", "donors": {"alcohol O of C₃H₅O₃": 1, "H₂O": 5}, "the_ligands'_movable_protons_are_on": {"carboxyl O": 1}, "free_energy_kJ_per_mol": 6}]}, "its_clusters_with_outer_waters": [{"hydrogen_bonds_given_to_the_outer_waters": 9, "hydrogen_bonds_taken_from_them": 1, "ωB97M-V_charge_on_them_e": 0.81, "B3LYP-D4_bonds_to_the_centre_Å": {"carboxyl O of C₃H₅O₃": [1.993], "alcohol OH of C₃H₅O₃": [2.071], "H₂O": [2.035, 2.043, 2.055, 2.116]}, "ωB97M-V_chemical_potential_less_that_with_no_outer_waters_kJ_per_mol": -81.6}], "the_first_cluster's_B3LYP-D4_atoms_Å": "Ru 0.000 0.000 0.000; O 0.938 -1.517 -1.052; C 0.226 -2.769 -0.956; C 1.206 -3.929 -0.964; C -0.664 -2.740 0.292; O -0.882 -1.576 0.844; O -1.171 -3.773 0.719; H -0.464 -2.842 -1.815; H 0.662 -4.884 -0.964; H 1.859 -3.890 -0.080; H 1.826 -3.883 -1.872; O -1.502 0.071 -1.383; O -1.017 1.401 1.217; O 0.914 1.581 -0.942; O 1.514 -0.107 1.355; H 0.978 2.400 -0.390; H -1.087 1.057 2.155; H 2.388 -0.425 0.961; H -2.209 0.744 -1.172; H -1.233 0.175 -2.343; H 1.189 -1.325 -2.013; H 1.739 0.723 1.857; H -0.512 2.253 1.261; H 1.816 1.352 -1.329; O 4.717 -3.236 0.018; H 4.142 -3.734 -0.585; H 5.603 -3.312 -0.369; O 0.725 3.443 0.968; H 0.662 4.410 0.996; H 1.432 3.170 1.604; O -2.565 -0.997 -5.467; H -2.527 -0.781 -6.413; H -3.485 -0.822 -5.214; O -3.253 1.802 -0.391; H -3.267 2.691 -0.778; H -2.616 1.855 0.354; O 1.565 -0.903 -3.500; H 1.708 -1.642 -4.112; H 0.732 -0.455 -3.796; O 2.507 2.131 2.477; H 2.632 2.213 3.434; H 3.413 2.065 2.079; O 3.165 0.744 -1.942; H 3.885 1.406 -2.077; H 2.919 0.313 -2.782; O 4.839 1.725 1.106; H 4.634 0.781 0.889; H 5.661 1.705 1.620; O 5.063 2.642 -1.548; H 5.083 2.386 -0.596; H 5.971 2.517 -1.861; O -1.197 0.356 3.642; H -0.536 -0.352 3.709; H -0.982 0.963 4.369; O 3.822 -0.660 0.272; H 3.642 -0.302 -0.631; H 4.159 -1.581 0.162; O -0.798 0.335 -3.918; H -1.452 -0.110 -4.520; H -0.755 1.261 -4.202"}], "notes_on_the_results": {"doubts": ["[Ru(C₃H₅O₃)(H₂O)₄]²⁺: In a cluster with outer waters: It has an imaginary wavenumber of 115i cm⁻¹, which was counted as real, so it may not be a minimum."]}, "run_times": ["a search by a learned potential (OrbMol-v2, with a cheap continuum), with single points by B3LYP-D4 in C-PCM water in PySCF, 4 runs (3 to 19 atoms): 18 to 195 s each on 8 vCPUs (AMD EPYC).", "relaxation of the likeliest forms by B3LYP-D4 in C-PCM water, in PySCF, 2 runs (19 atoms): 747 to 863 s each on 8 vCPUs (AMD EPYC).", "a search by a learned potential (OrbMol-v2, with a cheap continuum), with single points and forces by B3LYP-D4 in C-PCM water in PySCF, 3 runs (19 to 27 atoms): 160 to 1,712 s each on 8 vCPUs (AMD EPYC, Intel Xeon).", "relaxation of the likeliest forms by B3LYP-D4 in C-PCM water, in PySCF, 2 runs (3 to 11 atoms): 17 to 46 s each on 4 vCPUs (AMD EPYC).", "vibrations by B3LYP-D4 in C-PCM water, in PySCF, 2 runs (3 to 11 atoms): 5 to 102 s each on 4 vCPUs (AMD EPYC, Intel Xeon).", "def2-TZVPD single points in PySCF, in four functionals in SMD water, and in ωB97M-V also in C-PCM and a vacuum, 11 runs (3 to 27 atoms): 11 to 1,946 s each on 4 vCPUs (AMD EPYC, Intel Xeon).", "vibrations by B3LYP-D4 in C-PCM water, in PySCF, 3 runs (19 to 27 atoms): 388 to 1,463 s each on 16 vCPUs (AMD EPYC, Intel Xeon).", "a search of outer waters by a learned potential (OrbMol-v2, with a cheap continuum), 8 runs (47 to 63 atoms): 733 to 1,399 s each on 32 vCPUs (AMD EPYC, Intel Xeon).", "relaxation with outer waters by B3LYP-D4 in C-PCM water, in PySCF, 6 runs (47 to 55 atoms): 495 to 1,447 s each on 16 vCPUs (AMD EPYC, Intel Xeon).", "vibrations with outer waters by B3LYP-D4 in C-PCM water, in PySCF, 16 runs (47 to 60 atoms): 1,477 to 2,564 s each on 32 vCPUs (AMD EPYC, Intel Xeon).", "def2-TZVPD single points in PySCF, in three functionals in SMD water, 6 runs (47 to 55 atoms): 675 to 2,246 s each on 16 vCPUs (AMD EPYC).", "relaxation of the likeliest forms by B3LYP-D4 in C-PCM water, in PySCF, 2 runs (27 atoms): 1,489 to 1,539 s each on 16 vCPUs (AMD EPYC).", "relaxation with outer waters by B3LYP-D4 in C-PCM water, in PySCF, 2 runs (60 to 63 atoms): 1,175 to 1,696 s each on 32 vCPUs (AMD EPYC).", "def2-TZVPD single points in PySCF, in three functionals in SMD water, 2 runs (60 to 63 atoms): 1,341 to 1,523 s each on 32 vCPUs (AMD EPYC)."]}